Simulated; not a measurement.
{"series": "Ions by the loss of OMe2 from M(OMe)4(OMe2), in the gas", "what_changes": "the central atom, M", "about": "These values are gathered from the members' own records, and the series may have further members that aren't given here. A pair of members is compared in the methods that have both. The methods disagree on it if two put it in opposite orders, each by more than any stated margin, and it's otherwise too close to tell if one is within that margin. Signs are counted likewise. A percentage is null where the mean size is within the margin. Agreement between methods doesn't show that they're right.", "quantities": [{"quantity": "the threshold at 0 K of dissociative ionisation, in eV", "methods_and_checks": ["A threshold is the least energy that an electron has to bring for the parts at rest, with no barrier or resonance calculated, and a negative one means that the step gives out energy. Single points in PySCF, in a triple-zeta basis with diffuse functions (quadruple zeta for CCSD(T)), on ωB97X-D3(BJ) structures, with a shared spin–orbit shift and, unless the value is vertical, zero-point energy. A member may never have been made. Each ion has the lowest form that any start reached. Other isomers weren't searched for, and may lie lower. The check that follows covers only the members that are marked as within it. On 16 measured thresholds of dissociative ionisation (of halomethanes, three hydrides and three carbonyls), ωB97M-V is off by a mean of 0.25 eV (2.1%), which passes the limit of 3% that was set beforehand, as do its trends."], "members": [{"member": "e⁻ + Ti(OMe)4(OMe2) → Ti(OMe)4⁺ + Me2O + 2 e⁻", "ωB97M-V": 9.23, "PBE0-D3(BJ)": 8.98, "r²SCAN-D4": 8.93, "B2GP-PLYP-D3(BJ)": 9.21}, {"member": "e⁻ + Zr(OMe)4(OMe2) → Zr(OMe)4⁺ + Me2O + 2 e⁻", "ωB97M-V": 9.46, "PBE0-D3(BJ)": 9.19, "r²SCAN-D4": 9.11, "B2GP-PLYP-D3(BJ)": 9.51}, {"member": "e⁻ + Hf(OMe)4(OMe2) → Hf(OMe)4⁺ + Me2O + 2 e⁻", "ωB97M-V": 9.63, "PBE0-D3(BJ)": 9.33, "r²SCAN-D4": 9.22, "B2GP-PLYP-D3(BJ)": 9.7}], "agreement": {"margin": 0.05, "all methods": {"on_each_member's_sign": {"agree": 3, "disagree": 0}, "on_each_pair's_order": {"agree": 3, "disagree": 0}}, "PBE0-D3(BJ) against ωB97M-V": {"on_each_member's_sign": {"agree": 3, "disagree": 0}, "on_each_pair's_order": {"agree": 3, "disagree": 0}, "mean_difference": -0.273, "mean_absolute_difference_as_percent_of_the_mean_size": 2.9, "mean_absolute_difference_in_changes_between_members_as_percent_of_their_mean_size": 12.5}, "r²SCAN-D4 against ωB97M-V": {"on_each_member's_sign": {"agree": 3, "disagree": 0}, "on_each_pair's_order": {"agree": 3, "disagree": 0}, "mean_difference": -0.353, "mean_absolute_difference_as_percent_of_the_mean_size": 3.7, "mean_absolute_difference_in_changes_between_members_as_percent_of_their_mean_size": 27.5}, "B2GP-PLYP-D3(BJ) against ωB97M-V": {"on_each_member's_sign": {"agree": 3, "disagree": 0}, "on_each_pair's_order": {"agree": 3, "disagree": 0}, "mean_difference": 0.0333, "mean_absolute_difference_as_percent_of_the_mean_size": 0.5, "mean_absolute_difference_in_changes_between_members_as_percent_of_their_mean_size": 22.5}}}, {"quantity": "the threshold at 0 K of dissociative attachment, with the electron on what remains, in eV", "methods_and_checks": ["A threshold is the least energy that an electron has to bring for the parts at rest, with no barrier or resonance calculated, and a negative one means that the step gives out energy. Single points in PySCF, in a triple-zeta basis with diffuse functions (quadruple zeta for CCSD(T)), on ωB97X-D3(BJ) structures, with a shared spin–orbit shift and, unless the value is vertical, zero-point energy. A member may never have been made. Each ion has the lowest form that any start reached. Other isomers weren't searched for, and may lie lower. Thresholds of attachment aren't checked against measurements."], "members": [{"member": "e⁻ + Ti(OMe)4(OMe2) → Ti(OMe)4⁻ + Me2O", "ωB97M-V": -0.12, "PBE0-D3(BJ)": -0.03, "r²SCAN-D4": 0.33, "B2GP-PLYP-D3(BJ)": 0.24}, {"member": "e⁻ + Zr(OMe)4(OMe2) → Zr(OMe)4⁻ + Me2O", "ωB97M-V": 1.0, "PBE0-D3(BJ)": 0.86, "r²SCAN-D4": 0.8, "B2GP-PLYP-D3(BJ)": 1.1}, {"member": "e⁻ + Hf(OMe)4(OMe2) → Hf(OMe)4⁻ + Me2O", "ωB97M-V": 1.28, "PBE0-D3(BJ)": 1.1, "r²SCAN-D4": 1.08, "B2GP-PLYP-D3(BJ)": 1.34}], "agreement": {"margin": 0.05, "all methods": {"on_each_member's_sign": {"agree": 2, "disagree": 1}, "on_each_pair's_order": {"agree": 3, "disagree": 0}}, "PBE0-D3(BJ) against ωB97M-V": {"on_each_member's_sign": {"agree": 2, "disagree": 0, "too_close_to_tell": 1}, "on_each_pair's_order": {"agree": 3, "disagree": 0}, "mean_difference": -0.0767, "mean_absolute_difference_as_percent_of_the_mean_size": 17.1, "mean_absolute_difference_in_changes_between_members_as_percent_of_their_mean_size": 19.3}, "r²SCAN-D4 against ωB97M-V": {"on_each_member's_sign": {"agree": 2, "disagree": 1}, "on_each_pair's_order": {"agree": 3, "disagree": 0}, "mean_difference": 0.0167, "mean_absolute_difference_as_percent_of_the_mean_size": 35.4, "mean_absolute_difference_in_changes_between_members_as_percent_of_their_mean_size": 46.4}, "B2GP-PLYP-D3(BJ) against ωB97M-V": {"on_each_member's_sign": {"agree": 2, "disagree": 1}, "on_each_pair's_order": {"agree": 3, "disagree": 0}, "mean_difference": 0.173, "mean_absolute_difference_as_percent_of_the_mean_size": 21.7, "mean_absolute_difference_in_changes_between_members_as_percent_of_their_mean_size": 21.4}}}]}